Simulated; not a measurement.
{"formula": "In5GaI6", "space_group": "C2/m", "property": "electric field gradients and quadrupole couplings", "method": {"name": "r²SCAN+rVV10", "program": "dft", "known_error": "In our tests on 74 crystals, 83 quadrupole couplings of various elements lay typically 10% from the measured ones, and within 25% four times in five, though small ones can be far off."}, "notes": ["The gradients are for atoms at rest. Vzz is the tensor's principal value of largest size. A coupling is the size of eQVzz/h, for the isotope's tabulated quadrupole moment Q (Stone, IAEA, INDC(NDS)-0833, 2021). A site's number counts its element's sites in the structure's order.", "Spin–orbit coupling is left out, which can move the gradients at and beside In and I. In our tests it moved some heavy elements' by next to nothing, and Bi's in Bi₂Se₃ by over half.", "The remaining notes are on the crystal's structure and ground state.", "The gap of a halide in r²SCAN+rVV10 is typically 25 to 35% too narrow, by our tests."], "caution": "Some of these results are doubtful; see the notes after them.", "values": {"sites": {"In1": {"Vzz_1e21_V_per_m2": -1.29, "asymmetry": 0.89, "isotope": "115In", "quadrupole_coupling_size_MHz": 24.2, "highest_NQR_line_MHz": 3.75}, "In2": {"Vzz_1e21_V_per_m2": -0.65, "asymmetry": 0.62, "isotope": "115In", "quadrupole_coupling_size_MHz": 12.2, "highest_NQR_line_MHz": 1.97}, "In3": {"Vzz_1e21_V_per_m2": -0.59, "asymmetry": 0.52, "isotope": "115In", "quadrupole_coupling_size_MHz": 11.0, "highest_NQR_line_MHz": 1.79}, "Ga": {"Vzz_1e21_V_per_m2": 0.71, "asymmetry": 0.01, "isotope": "69Ga", "quadrupole_coupling_size_MHz": 2.96, "highest_NQR_line_MHz": 1.48}, "I1": {"Vzz_1e21_V_per_m2": 0.23, "asymmetry": 0.1, "Vzz_axis": "along b", "isotope": "127I", "quadrupole_coupling_size_MHz": 3.81, "highest_NQR_line_MHz": 1.14}, "I2": {"Vzz_1e21_V_per_m2": -0.6, "asymmetry": 0.68, "Vzz_axis": "at 49° to its shortest bond (to Ga)", "isotope": "127I", "quadrupole_coupling_size_MHz": 10.1, "highest_NQR_line_MHz": 2.81}}}, "structure": {"cell": {"a": 8.391, "b": 14.366, "c": 8.342, "beta": 109.14}, "sites": [["In", "2a", 0, 0, 0], ["In", "4g", 0, 0.3289, 0], ["In", "4h", 0, 0.1648, 0.5], ["Ga", "2d", 0, 0.5, 0.5], ["I", "4i", 0.2643, 0, 0.7531], ["I", "8j", 0.2393, 0.339, 0.7395]], "relaxed_in": "r²SCAN+rVV10", "starting_structure": "a calculated one from the Alexandria database"}, "ground_state": {"method": "r²SCAN+rVV10", "program": "dft", "energy_above_hull_meV_per_atom": 78, "magnetic_order": "none"}, "notes_on_the_results": {"notes": ["By Löwdin's projections, I1's p orbital along the axis of Vzz holds 1.72 electrons, and the two across it 1.73 each on average; I2's p orbital along the axis of Vzz holds 1.73 electrons, and the two across it 1.72 each on average. These counts move charge from anions to cations, so they compare only between sites with like neighbours, and to about 0.03 electron. In our tests an imbalance of under 0.2 electron followed the gradient poorly.", "Where the asymmetry is near 1, Vzz's sign and axis say little."]}, "run_times": {"this_property": ["r²SCAN+rVV10 single point with electric field gradients (12 atoms, 84 k-points): 19 s on 16 vCPUs (Intel Xeon).", "r²SCAN+rVV10 single point (12 atoms, 84 k-points): 24 s on 16 vCPUs (Intel Xeon).", "Together these used 11 vCPU-minutes."]}}